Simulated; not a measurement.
{"formula": "TiCrGe", "space_group": "P-62m", "property": "plasma frequency and Fermi velocity", "method": {"name": "r²SCAN", "program": "The DFT code and BoltzTraP2 26.3.1", "known_error": "In our tests on 28 metals, its plasma frequencies missed the measured ones by 13% in the median and were mostly too high, most of all in the magnets Fe and FeSn, at 1.7 and 2.6 times the measured."}, "notes": ["BoltzTraP2 interpolated the bands from 140 irreducible k-points. The sums over the Fermi surface are at 300 K, without spin–orbit coupling. The plasma frequency is Drude's, unscreened. All electrons are taken to have one mean free path λ, which isn't calculated. Correlations that make electrons heavier are left out.", "These are the figures of the magnetic order that is given, and can change much with that order.", "The remaining notes are on the crystal's structure and ground state.", "r²SCAN puts the magnetic metals Cr, Fe and Co too low in energy beside many of their compounds, so one that has been made can seem unstable, most of all where that element is among its competing phases.", "r²SCAN can give a metal moments that are too large, or that the real one lacks, and can choose the wrong order."], "caution": "Some of these results are doubtful; see the notes after them.", "structure": {"cell": {"a": 6.636, "c": 3.554}, "sites": [["Ti", "3f", 0.4109, 0, 0], ["Cr", "3g", 0.749, 0, 0.5], ["Ge", "1a", 0, 0, 0], ["Ge", "2d", "1/3", "2/3", 0.5]], "relaxed_in": "r²SCAN", "starting_structure": "a calculated one from the Open Quantum Materials Database"}, "values": {"plasma_frequency_eV": 3.04, "rms_fermi_velocity_1e5_m_per_s": 3.52, "resistivity_times_mean_free_path_1e-16_ohm_m2": 20.3, "lowest_plasma_frequency_eV": 1.29, "highest_plasma_frequency_eV": 4.94, "resistivity_times_mean_free_path_along_best_axis_1e-16_ohm_m2": 8.19, "resistivity_times_mean_free_path_along_worst_axis_1e-16_ohm_m2": 78.0, "spin_polarisation_of_current_percent": 49}, "ground_state": {"method": "r²SCAN", "program": "dft", "energy_above_hull_meV_per_atom": 8, "magnetic_order": "ferrimagnetic"}, "notes_on_the_results": {"notes": ["The plasma frequency is 1.29 eV in the ab plane and 4.94 along c, with a root mean square of 3.04.", "The resistivity times λ is 78.0 × 10⁻¹⁶ Ω m² in the ab plane and 8.19 along c, with a harmonic mean of 20.3.", "The mean plasma frequency is 2.62 eV for the majority spin and 1.54 eV for the minority spin, which add in squares. In these sums the two spins have 0.23 and 0.20 states per eV and atom, with root-mean-square velocities of 4.12 and 2.64 × 10⁵ m/s. With one relaxation time, the current's spin polarisation is 49%, in favour of the majority spin.", "Its free electrons move almost only along one direction. Such a metal often opens a gap by a Peierls distortion, which needs a larger cell or less symmetry than the relaxation allows."]}, "run_times": {"this_property": ["r²SCAN single point with band energies, 3 runs (9 atoms, 896 k-points, spin-polarised): from 21 s (bands at 56 k-points) to 42 s (bands at 320 k-points) on 16 vCPUs (AMD EPYC), summing to 85 s.", "BoltzTraP2, band interpolation and Boltzmann transport, 2 runs (9 atoms, 12 bands): 4 s (56 irreducible k-points) and 5 s (140 irreducible k-points) on 4 vCPUs (Intel Xeon).", "Together these used 23 vCPU-minutes."]}}